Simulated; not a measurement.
{"formula": "NiCuSn", "space_group": "P4_2/mmc", "property": "relaxed structure and formation energy", "method": {"name": "r²SCAN", "program": "dft", "known_error": "On alloys and other crystals with few anions or none in our tests, it missed measured formation enthalpies by 0.05 eV per atom and volumes by 1.5% on average. Its competing phases and elements may have used any of our builds. Put on one zero, their energies agreed within 0.13 meV per atom in nine of ten, but about one magnetic run in fifty ended in another state."}, "notes": ["A learned potential took the relaxation's first steps, and DFT finished it. No distortion of lower symmetry was looked for, except any that an order of spins or orbitals brings, so the crystal may be unstable against one.", "The values with spin–orbit coupling rest on a further run, with no atom moved. All the others leave it out.", "The hull is built from a list of measured and predicted phases of these elements, in the same method. Most of those were relaxed by a learned potential and then loosely by DFT, which in a few left the potential's cell as it was.", "In our tests the cohesive energies of 22 transition metals missed by 0.4 eV per atom on average, and a compound carries its elements' errors in proportion.", "The states at the Fermi level are averaged over about 0.1 eV.", "The formation energy is relative to ferromagnetic fcc Ni, fcc Cu and grey Sn.", "Our list of phases has no other structure of this formula, so none was compared.", "r²SCAN puts grey tin, the reference for Sn, about 0.1 eV per atom too far below white tin, the metal (against the real difference in Mehl et al., arXiv:2010.07168). So a metal's formation energy can be about 0.1 eV too high for each Sn atom, as our fit to measured intermetallics also finds, with a wide scatter. That changes its energy above the hull only where elemental Sn is a competing phase."], "values": {"formation_energy_eV_per_atom": -0.052, "energy_above_hull_meV_per_atom": 92, "cohesive_energy_eV_per_atom": 3.99, "band_gap_eV": 0.0, "states_at_fermi_level_per_eV_per_atom": 0.4, "unenhanced_sommerfeld_coefficient_mJ_per_K2_per_mol_of_atoms": 0.95, "density_g_per_cm3": 8.26, "volume_Å3_per_atom": 16.15, "magnetic_order": "none", "formation_energy_with_spin_orbit_eV_per_atom": -0.05, "band_gap_with_spin_orbit_eV": 0.0, "states_at_fermi_level_with_spin_orbit_per_eV_per_atom": 0.4, "dimensions_of_bonding": 3, "is_polar": false, "nearest_neighbours_Å": {"Ni–Cu": 2.51, "Ni–Sn": 2.51}, "neighbours": {"Ni": "4 Cu at 2.51 Å, 4 Sn at 2.51 Å and 2 Ni at 2.69 Å", "Cu": "4 Ni at 2.51 Å and 6 Sn (2 at 2.69 and 4 at 3.00 Å)", "Sn": "4 Ni at 2.51 Å and 6 Cu (2 at 2.69 and 4 at 3.00 Å)"}, "lowest_mixture_of_other_formulas": [{"formula": "Ni6Sn5", "space_group": "C2/c", "share_of_atoms": 0.458, "formation_energy_eV_per_atom": -0.226, "structure_is_from": "our own calculations"}, {"formula": "Ni4Cu3Sn6", "space_group": "Cm", "share_of_atoms": 0.271, "formation_energy_eV_per_atom": -0.147, "structure_is_from": "our own calculations"}, {"formula": "Cu", "share_of_atoms": 0.271}], "energy_above_that_mixture_meV_per_atom": 92}, "structure": {"cell": {"a": 4.246, "c": 5.374}, "sites": [["Ni", "2e", 0, 0, 0.25], ["Cu", "2c", 0, 0.5, 0], ["Sn", "2d", 0, 0.5, 0.5]], "relaxed_in": "r²SCAN", "before_relaxation": {"source": "a calculated one from the Alexandria database", "space_group": "P4_2/mmc", "cell": {"a": 4.296, "c": 5.43}, "sites": [["Ni", "2e", 0, 0, 0.25], ["Cu", "2c", 0, 0.5, 0], ["Sn", "2d", 0, 0.5, 0.5]]}}, "notes_on_the_results": {"notes": ["No lower state came from starting with parallel or opposed spins."]}, "run_times": {"relaxation_and_ground_state": ["The learned potential PET-OMat, first guess at the structure, which DFT may not use (6 atoms): 9 s on 4 vCPUs (Intel Xeon).", "r²SCAN single point, 12 runs: from 5 s (6 atoms, 360 k-points, light settings) to 33 s (12 atoms, 216 k-points, spin-polarised, light settings) on 4 vCPUs, summing to 3.0 min.", "r²SCAN relaxation (6 atoms, 360 k-points, 5 steps): 11 s on 4 vCPUs (Intel Xeon).", "r²SCAN single point with band energies (6 atoms, 490 k-points, bands at 205 k-points): 15 s on 4 vCPUs (Intel Xeon).", "r²SCAN single point with density of states (6 atoms, 216 k-points, 1,728-point k-mesh for the density of states): 8 s on 4 vCPUs (AMD EPYC).", "r²SCAN+SOC single point with density of states (6 atoms, 216 k-points, 1,728-point k-mesh for the density of states): 17 s on 16 vCPUs (AMD EPYC).", "Together these used 19 vCPU-minutes."]}}